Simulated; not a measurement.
{"formula": "Tl2PbTe2", "space_group": "R-3m", "property": "effective masses", "method": {"name": "r²SCAN+rVV10 without spin–orbit coupling or phonons, as the bare bands' conductivity masses, averaged over each edge's carriers at 300 K", "program": "The DFT code and BoltzTraP2 26.3.1", "known_error": "In our tests on two lead chalcogenides, of whose gaps spin–orbit coupling takes much, masses without it were about four times the measured ones or more."}, "notes": ["A carrier's mass is the harmonic mean over directions.", "The distance to the next band is the least at one k-point, among the states within 0.1 eV of the edge.", "Coordinates of k are in the reciprocal axes of the conventional cell.", "The remaining notes are on the crystal's structure and ground state.", "The ground state's two gaps alone don't show whether spin–orbit coupling has inverted the bands.", "Without spin–orbit coupling, the gap in r²SCAN+rVV10 of a compound of Pb, Bi or Po can be far wider than the real one, as it is in PbTe and Bi₂Te₃.", "With spin–orbit coupling a gap in r²SCAN+rVV10 is usually too narrow, unless the bands are inverted, so it needn't be nearer the real one than the gap without."], "caution": "Some of these results are doubtful; see the notes after them.", "structure": {"cell": {"a": 4.679, "c": 27.204}, "sites": [["Tl", "6c", 0, 0, 0.2038], ["Pb", "3a", 0, 0, 0], ["Te", "6c", 0, 0, 0.4]], "relaxed_in": "r²SCAN+rVV10", "starting_structure": "a calculated one from the Alexandria database"}, "values": {"electron_mass_mₑ": 0.17, "electron_masses_by_direction_mₑ": {"in the ab plane": 0.25, "along c": 0.098}, "electron_density_of_states_mass_mₑ": 1.1, "effective_density_of_conduction_states_at_300_K_per_cm3": 2.8e+19, "conduction_bottom_at": "zone-boundary point k = (0.5, 0, 0.5)", "distance_to_the_next_conduction_band_eV": 0.39, "hole_mass_mₑ": 0.14, "hole_masses_by_direction_mₑ": {"in the ab plane": 0.1, "along c": 0.66}, "hole_density_of_states_mass_mₑ": 0.17, "effective_density_of_valence_states_at_300_K_per_cm3": 1.8e+18, "valence_top_at": "zone-boundary point k = (0, 0, 1.5)", "distance_to_the_next_valence_band_eV": 0.81}, "ground_state": {"method": "r²SCAN+rVV10", "program": "dft", "energy_above_hull_meV_per_atom": 24, "magnetic_order": "none"}, "notes_on_the_results": {"notes": ["Spin–orbit coupling, which is left out, takes much of HSE06's gap, so the real masses may be far from these, and even several times lighter.", "Spin–orbit coupling may invert these bands, which would make these masses false.", "The interpolation failed our checks on a uniform k-mesh of 300 points, so these masses are from one of 882, with any finer points near the band edges.", "The remaining notes are on the crystal's structure and ground state.", "The crystal's relaxation began in space group C2/m with 5 atoms in the primitive cell, and ended within 0.03 Å of the higher symmetry of space group R-3m."]}, "run_times": {"this_property": ["r²SCAN+rVV10 single point with band energies (5 atoms, 147 k-points, bands at 88 k-points): 34 s on 4 vCPUs (Intel Xeon).", "r²SCAN+rVV10 single point with band energies, 9 runs (5 atoms, 147 k-points): from 5 s (bands at 320 k-points) to 14 s (bands at 761 k-points) on 16 vCPUs, summing to 71 s.", "BoltzTraP2, band interpolation and Boltzmann transport (5 atoms, 3 bands, 591 irreducible k-points): 6 s on 4 vCPUs (AMD EPYC).", "BoltzTraP2, band interpolation and Boltzmann transport (5 atoms, 3 bands, 1,743 irreducible k-points): 41 s on 32 vCPUs (AMD EPYC).", "Together these used 43 vCPU-minutes."]}}